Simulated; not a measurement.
{"formula": "PbZnSn2Cl8", "space_group": "P-1", "property": "refractive index and optical absorption", "method": {"name": "r²SCAN with spin–orbit coupling, by independent particles, with the shift that would give HSE06's gap without the coupling, and without excitons, local fields or phonons", "program": "dft", "known_error": "In our tests it missed 15 measured gaps of compounds of Tl, Pb or Bi by 0.4 eV on average, mostly too low, and eight refractive indices were 4% too high."}, "notes": ["Each transition is smeared by 0.1 eV, which limits how well an onset is placed.", "Local fields would lower the index and the absorption most for light polarised perpendicular to its layers. In our tests on four layered semiconductors, that index less the one within the layers was 0.2 to 0.6 too high, so a large birefringence may be half the real one, and a small one many times too small or of the wrong sign.", "In our tests on five halides of Tl or Pb, HSE06's gap with the coupling was 0.4 to 1.0 eV narrower than the measured one.", "The remaining notes are on the crystal's structure and ground state.", "Without spin–orbit coupling, the gap in r²SCAN+rVV10 of a halide of Tl or Pb is typically about 10% too narrow.", "With spin–orbit coupling a gap in r²SCAN+rVV10 is usually too narrow, so it needn't be nearer the real one than the gap without."], "caution": "The crystal's structure or ground state is in some doubt; see the notes after the results.", "structure": {"cell": {"a": 5.927, "b": 6.877, "c": 7.738, "alpha": 87.6, "beta": 102.34, "gamma": 87.38}, "sites": [["Pb", "1a", 0, 0, 0], ["Zn", "1b", 0, 0, 0.5], ["Sn", "2i", 0.5202, 0.4119, 0.2823], ["Cl", "2i", 0.2177, 0.7994, 0.3317], ["Cl", "2i", 0.3327, 0.9452, 0.7721], ["Cl", "2i", 0.1498, 0.2875, 0.3933], ["Cl", "2i", 0.25, 0.3787, -0.0214]], "relaxed_in": "r²SCAN+rVV10", "starting_structure": "a calculated one from the Alexandria database"}, "values": {"refractive_index_at_long_wavelengths": 2.16, "electronic_permittivity": 4.65, "refractive_index_at_589_nm": 2.26, "refractive_index_at_589_nm_by_polarisation": {"at 37° from b": 2.19, "at 32° from a": 2.23, "at 28° from c": 2.37}, "birefringence_at_long_wavelengths": 0.138, "birefringence_at_589_nm": 0.176, "abbe_number": 14, "onset_of_direct_absorption_at_1_per_μm_eV": 3.32, "onset_above_band_gap_eV": 0.08, "onset_of_direct_absorption_at_10_per_μm_eV": 3.5, "direct_absorption_at_589_nm_per_μm": 0, "efficiency_of_an_ideal_solar_cell_0.5_μm_thick_by_direct_absorption_percent": 2.0}, "ground_state": {"method": "r²SCAN+rVV10", "program": "dft", "energy_above_hull_meV_per_atom": 67, "magnetic_order": "none"}, "notes_on_the_results": {"notes": ["Every transition is moved up by 0.53 eV, which without the coupling would make the least direct gap 3.91 eV, as in HSE06. The coupling narrows r²SCAN's least direct gap by 0.58 eV, to 2.79 eV, which the shift makes 3.32 eV. It narrows r²SCAN's band gap by 0.58 eV, and the same change turns the 3.83 eV in HSE06 into 3.25 eV.", "The polarisations' onsets lie close together: their spread, from where one reaches 1 per μm to where all do, is 0.08 eV.", "Up to 10 eV, the mean ε₂, smoothed by 0.1 eV, has peaks of 1.8 at 3.6 eV and 6.0 at 4.9 eV.", "Without the coupling, by the same functional and shift, absorption would reach 1 per μm at 3.92 eV, which is 0.09 eV above its band gap of 3.83 eV; the spread between polarisations would be 0.14 eV; the index at 589 nm would be 2.22; the Abbe number would be 16.9; a film's efficiency would be 0.1%.", "The remaining notes are on the crystal's structure and ground state.", "The crystal's relaxation moved far from the starting structure."]}, "run_times": {"this_property": ["r²SCAN single point (12 atoms, 36 k-points): 4 s on 4 vCPUs (AMD EPYC).", "r²SCAN single point (12 atoms, 144 k-points): 13 s on 16 vCPUs (Intel Xeon).", "r²SCAN single point with band energies, 2 runs (12 atoms, 36 k-points): 11 s (bands at 61 k-points) and 15 s (bands at 141 k-points) on 16 vCPUs (Intel Xeon).", "r²SCAN single point with band energies (12 atoms, 36 k-points, bands at 15 k-points): 21 s on 4 vCPUs (Intel Xeon).", "HSE06 single point with band energies (12 atoms, 24 k-points, bands at 6 k-points): 24 s on 16 vCPUs (Intel Xeon).", "r²SCAN+SOC single point with band energies (12 atoms, 36 k-points, with a search for the band edges over many further k-points): 18 s on 16 vCPUs (Intel Xeon).", "r²SCAN+SOC single point with independent-particle optics (12 atoms, 60 k-points, 480-point k-mesh for the optics, 222 bands): 6.3 min on 16 vCPUs (Intel Xeon).", "r²SCAN single point with independent-particle optics (12 atoms, 60 k-points, 480-point k-mesh for the optics, 111 bands): 60 s on 16 vCPUs (Intel Xeon).", "r²SCAN single point with independent-particle optics (12 atoms, 60 k-points, 111 bands, k·p interpolation between the k-points): 88 s on 4 vCPUs (Intel Xeon).", "Together these used 2.4 vCPU-hours."]}}